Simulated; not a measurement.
{"formula": "Y3SbO7", "space_group": "Cmcm", "property": "barrier to an ion's migration", "of": {"ion": "Y", "charge": 3, "mechanism": "vacancy", "path": "the easiest"}, "method": {"name": "r²SCAN in a supercell, on paths from nudged elastic bands in the learned potential PET-MAD", "program": "The DFT code, with UPET 0.3.1 and ASE 3.30 for the paths", "known_error": ""}, "notes": ["The barrier is the least energy, above the lowest form of one isolated vacancy, at which the hops that were found join into an endless path. The energy to make the vacancy, its binding to other defects, and zero-point motion are left out.", "The supercell has 88 atoms and repeats every 10.5 Å, with the crystal's lattice held. The vacancy is made by removing Y³⁺, against a uniform background charge, so no polaron goes with it. A real vacancy may take a lower charge than that.", "The potential's own figures come from structures that the learned potential PET-MAD relaxed and DFT didn't. The potential was trained on r²SCAN, and has no notion of charge.", "Within one search, any second potential only recalculates the energies, with no atom moved, and its figures aren't given here.", "An element's sites are numbered in the order in which the structure lists them.", "The search follows a limited number of forms and hops, and can miss a lower path.", "Fixed settings of the search for hops, unless a run says otherwise: BFGS relaxes the defect's forms to 0.015 eV/Å or for 150 steps, whichever comes first. Each hop is first relaxed halfway along, in up to 5 of the roomiest ways past the atoms in between. Only hops that may bear on a barrier, and a few more, get a band, by one of those ways. Another way gets one only if its middle lies below that band's top, so a lower way can be missed. A band starts with 5 to 9 images between its ends, and has springs of 1 eV/Å² and the improved tangent. FIRE moves it to 0.3 eV/Å or for 25 steps, and then, with its top image climbing and looser limits for the others, to 0.04 eV/Å or for 80 steps. A band that passes a resting place is split there. A top image that hasn't settled is then moved on its own, by BFGS. A hop is given up if its ends relax to other places, if over 0.12 eV/Å is left on its top image, or if an atom jumps over 2.2 Å between images. In a larger cell BFGS relaxes each form and saddle to 0.01 eV/Å or for 110 steps, with a saddle kept from moving along its unstable mode, or along its band if none is found. It counts as lost there if its fastest atom's distance to one of its 4 nearest neighbours changes by over 0.3 Å. Any band still running 120 minutes into the search is stopped, and so is any relaxation at 180 minutes.", "Fixed settings of the denser bands in PET-MAD: up to 12 hops that still have no saddle, and may decide the easiest path or the barrier that was asked for, get such bands from two starts, and keep the lower. Those have 7 to 35 images between their ends, whatever number the run has set, and springs of 5 eV/Å². FIRE moves them whole for up to 250 steps, and only then do their top images climb, by BFGS. They are given up 220 minutes into the search, and in this potential the search's other two limits on time are 180 minutes longer than usual.", "Fixed settings of DFT's correction of a hop: it takes up to 10 quasi-Newton steps, which start from the potential's force constants and move no atom over 0.2 Å. They end once the next is predicted to change the energy by under 0.02 eV, or 0.06 after the last that is allowed, and that change is added. A saddle whose first forces reach 0.15 eV/Å (rms) is also tested by a step off it, if any step is left.", "The values leave out spin–orbit coupling.", "The remaining notes are on the crystal's structure and ground state.", "The gap in r²SCAN is typically 20 to 30% too narrow, by our tests."], "caution": "Some of these results are doubtful; see the notes after them.", "values": {"barrier_eV": 2.64, "path_crosses_the_crystal": "along c", "hops_calculated_in_DFT": [{"between": "Y1 and Y2", "length_Å": 3.66, "saddle_above_the_lowest_form_eV": 2.64}, {"between": "Y2 and Y2", "length_Å": 3.75, "saddle_above_the_lowest_form_eV": 2.98}], "neighbours_of_the_moving_ion": {"at_the_limiting_saddle": "4 O at 2.09 to 2.23 Å, 1 more O at 2.48 Å and 2 Y at 3.06 to 3.36 Å", "nearest_other_atom_there": "O at 3.35 Å", "nearest_O_there_had_they_not_moved": "1.69 to 2.84 Å", "nearest_O_when_it_is_on_its_lattice_site": "7 at 2.20 to 2.47 Å"}, "by_the_learned_potential_alone": {"barrier_without_size_correction_eV": null, "energies_along_the_limiting_hop_without_size_correction_eV": [0.0, 0.29, 1.81, 2.6, 2.6, 2.6, 1.74, 0.78, 0.5], "limiting_hop_bows_by_Å": 0.8}}, "structure": {"cell": {"a": 7.422, "b": 10.495, "c": 7.462}, "sites": [["Y", "4a", 0, 0, 0], ["Y", "8g", 0.2343, 0.2656, 0.25], ["Sb", "4b", 0, 0.5, 0], ["O", "4c", 0, 0.1376, 0.25], ["O", "4c", 0, 0.4322, 0.25], ["O", "4c", 0, 0.8703, 0.25], ["O", "16h", 0.1959, 0.3755, 0.5299]], "relaxed_in": "r²SCAN", "starting_structure": "a calculated one from the Materials Project"}, "ground_state": {"method": "r²SCAN", "program": "dft", "energy_above_hull_meV_per_atom": 0, "magnetic_order": "none"}, "notes_on_the_results": {"notes": ["As the potential relaxes it in this supercell, without DFT, the vacancy is lowest at Y1. It is 0.50 eV higher at Y2.", "The barrier isn't corrected for the strain between the defect and its periodic copies, which is often worth 0.1 eV. The potential's correction, from a cell of 176 atoms (12.9 Å), wasn't applied, since its energies shift there against each other by up to 0.22 eV, which is more than strain would explain, so the cell's size may matter more than usual. With the larger cell's energies, the potential's own barrier would go from 2.60 to 2.68 eV. No elastic band was run there, and its forms and saddles were only relaxed again, so one of them may have turned into another. By a sum over point charges, the charge's interaction with its copies makes the barrier too high by about 1.2 eV divided by the static permittivity, which wasn't calculated.", "On the potential's vacancy and saddle, r²SCAN found forces of 0.17 eV/Å (rms). Relaxing them in r²SCAN moved atoms by up to 0.14 Å. That took 1 step for the vacancy and 2 steps for the saddle.", "Of 8 candidate hops, the potential has a finished band for 6. The search dropped 2 of the 8 beforehand, for lying over about 5 eV halfway or for sliding to another resting place. With no correction for the cell's size, it has the limiting hop's top at 2.60 eV. The lowest hops that this calculation left to the potential are one from Y2 to Y2, of 3.94 Å along a, with its top at 2.85 eV; one from Y1 to Y1, of 3.73 Å along c, at 3.17 eV; one from Y1 to Y2, of 3.78 Å along ⟨111⟩, at 3.48 eV.", "Joining hops into one network in all three directions takes 2.98 eV, by a calculation that rests partly on structures which only the potential relaxed.", "The potential's own barrier has no value, since the vacancy's forms shift against each other by 0.22 eV between supercells of 88 and 176 atoms. Taken as they stand, its energies give 2.60 eV in this supercell.", "The remaining notes are on the crystal's structure and ground state.", "Learned potentials relaxed some other structures of this formula and put them higher, and DFT didn't calculate them, so one may still be lower."]}, "run_times": {"this_property": ["The learned potential PET-MAD, relaxations and nudged elastic bands for a vacancy's hops, then single points of the smaller cell in PET-OMat (87 atoms, at least 6 paths, minima and saddles relaxed again with 175 atoms): 21 min on 16 vCPUs (AMD EPYC).", "The learned potential PET-MAD, finite-difference Hessian to precondition DFT's steps, 3 runs (87 atoms): 86 to 98 s each on 4 vCPUs (AMD EPYC), summing to 4.6 min.", "r²SCAN single point, 10 runs (87 atoms, 1 k-point, charged cell): 23 to 40 s each on 4 vCPUs (AMD EPYC), summing to 4.9 min.", "Together these used 6.1 vCPU-hours."]}}